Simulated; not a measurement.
{"formula": "RuIn3", "space_group": "P4_2/mnm", "property": "large polarons", "method": {"name": "r²SCAN, by Fröhlich's model and Feynman's solution of it, from the band masses, the Born charges and the vibrations at Γ", "program": "dft", "known_error": "In our tests on six simple semiconductors and halides, the electrons' coupling lay within 20% of the value that follows from measurements in five (listed by Devreese, arXiv:cond-mat/0004497) and was half of it in CuCl (whose measured phonon we took from memory), and holes, edges of d or f bands and compounds of Pb, Bi or Po weren't tested."}, "notes": ["Spin–orbit coupling is left out. Where an edge is made of the levels of In, other than s levels, it can change that carrier's mass severalfold, and the other values change with the mass.", "Masses are in electron masses, at the polar phonons' energy from each band edge, and α is the Fröhlich coupling. The model leaves out short-range forces, which can trap a carrier whatever its α.", "Here k is in the reciprocal vectors of the cell that is given.", "The remaining notes are on the crystal's structure and ground state.", "In an intermetallic compound, boride, carbide or silicide of a transition metal, the gap in r²SCAN can be too wide as well as too narrow."], "caution": "Some of these results are doubtful; see the notes after them.", "values": {"electron_frohlich_coupling": 0.386, "electron_polaron_binding_meV": 9.1, "electron_polaron_mass_m_e": 0.87, "hole_frohlich_coupling": 0.302, "hole_polaron_binding_meV": 7.2, "hole_polaron_mass_m_e": 0.37, "mean_longitudinal_polar_phonon_meV": 23}, "structure": {"cell": {"a": 7.022, "c": 7.298}, "sites": [["Ru", "4f", 0.156, 0.156, 0], ["In", "4c", 0, 0.5, 0], ["In", "8j", 0.3448, 0.3448, 0.2636]], "relaxed_in": "r²SCAN", "starting_structure": "a calculated one from the Materials Project"}, "ground_state": {"method": "r²SCAN", "program": "dft", "energy_above_hull_meV_per_atom": 0, "magnetic_order": "none"}, "notes_on_the_results": {"notes": ["ε∞ is 21.76 and ε₀ is 36.1, and 1/ε∞ − 1/ε₀, as a mean over directions, is 0.0182. The longitudinal polar modes that screen most lie between 11 and 33 meV.", "Electrons, at a point near k = (0, 0, 0.4): the conductivity mass is 0.81, and α uses ⟨√m⟩² = 0.75. Summed over the polar modes, α is 0.39, and with a mean phonon of 23 meV the length √(ħ/2mω) is 14.7 Å. The polaron is bound by 9.1 meV, and its mass is 0.87. Another valley at a point near k = (0.32, 0.32, 0), 0.09 eV further from the gap, is left out.", "Holes, at a point near k = (0.46, 0.42, 0.5): the conductivity mass is 0.35, and α uses ⟨√m⟩² = 0.47. Summed over the polar modes, α is 0.30, and with a mean phonon of 24 meV the length √(ħ/2mω) is 18.6 Å. The polaron is bound by 7.2 meV, and its mass is 0.37. With the band's anisotropy, the coupling adds to the polaron's mass, to first order, as α = 0.39 would in a round band. By direction and band, the masses run from about 0.23 to 1.4 or more, so one mass stands for them only roughly.", "Each band within 0.12 eV of an edge is calculated out to 0.4 Å⁻¹ from it, and interpolated smoothly between the calculated directions. The conductivity mass is from the carriers' mean squared speed in those bands, by Boltzmann's weights. Their kT is set to two fifths of the phonons' energy, so that a parabolic band's current would be carried at that energy.", "For the coupling and the range of masses, a band is taken as a parabola in each direction, which understates α and the polaron's mass where it flattens further out. Where it doesn't reach the phonons' energy, the parabola is fitted where it comes nearest to that, and is rough. In the coupling, a split-off band counts by its Boltzmann factor at 300 K, or is left out if it's over 0.04 eV away and flat in some direction. A polaron's mass is the conductivity mass times the factor that Feynman's whole solution gives for the ellipsoid that best fits its band.", "With so narrow a calculated gap, ε∞ and a light band's mass can be far off, and the polarons' values with them.", "The remaining notes are on the crystal's structure and ground state.", "The crystal's relaxation began in space group P-4n2 with 16 atoms in the primitive cell, and ended within 0.03 Å of the higher symmetry of space group P4_2/mnm."]}, "run_times": {"this_property": ["r²SCAN DFPT Γ-point phonons, permittivity and Born charges with their ground state (16 atoms, 108 k-points, 800-point k-mesh for the field's response in a reduced basis): 33 min on 16 vCPUs (Intel Xeon).", "r²SCAN single point with band energies, 2 runs (16 atoms, 108 k-points): 12 s (bands at 49 k-points) and 51 s (bands at 197 k-points) on 16 vCPUs (AMD EPYC).", "r²SCAN single point with band energies, 5 runs (16 atoms, 108 k-points): from 10 s (bands at 1 k-point) to 7.3 min (bands at 197 k-points) on 4 vCPUs, summing to 8.0 min.", "Together these used 9.5 vCPU-hours."]}}